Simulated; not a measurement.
{"fragment": "Ta(CH3O)3", "formula": "TaC3H9O3", "face": "Al₃Ta(110)", "about": "Part of a network of reactions for the thermal atomic layer deposition of Al3Ta on itself. The slab was cut from the crystal at rev-vdW-DF2's lattice (a = 3.846, c = 8.550 Å), and is 8.1 Å thick, with its lowest 57% of atoms held and Al outermost. In rev-vdW-DF2 it had the lowest surface energy of 23 endings of 9 low-index faces that aren't polar, each in its smallest cell, at chemical potentials midway between those of the film's equilibria with its two neighbouring solids. In rev-vdW-DF2's tests of this slab with Cl, CO and an adatom, a finer k-mesh than the energies' moved an energy of adsorption by up to 0.01 eV (0.7%), a wider cell (where the site was the same) by 0.01 eV (0.6%), and more held layers by 0.04 eV (2.3%), where the percentages are of those energies' mean size.", "method": "Plane-wave PAW DFT. rev-vdW-DF2 made the structures and vibrations, from starts that learned potentials proposed, and r²SCAN+rVV10, optB88-vdW and RPBE are single points on those structures. optB88-vdW is close kin to rev-vdW-DF2, so their agreement shows little, and RPBE has no dispersion, so it binds large fragments too weakly. A star marks what is adsorbed. Each fragment is alone in its cell on a clean face, where a film that grows is crowded and rough. Energies are electronic, with no zero-point energy unless they say so. The slab is Al66Ta18, with its lowest 48 atoms held, in a cell of 1.40 nm² by 25 Å, with a dipole correction. Its k-mesh is 2×2 shifted for structures and 3×3 for energies, which are extrapolated from a Gaussian smearing of 0.2 eV. Each energy had a search for lower electronic states. rev-vdW-DF2's also tested for a magnet, and the other methods have spin only where it found one. Free molecules and solids were relaxed in rev-vdW-DF2 too, in cells and meshes of their own, and each method has one cutoff for them and the slab. Atoms count as bonded within 1.22 times the sum of their covalent radii plus 0.1 Å, and hollows of different stacking aren't told apart. Wavenumbers are with the slab held still, so by the reduced mass the stretch of a bond to one of its atoms is too low, by up to about half where that atom is much the lighter.", "search": "The learned potential PET-MAD relaxed 112 starts, which were made by docking it at random sites. It then tried 96 changes to the lowest. Another learned potential relaxed 144 more starts. DFT relaxed 5 of the proposed structures.", "known_errors": ["Against 9 binding energies of H, O and small molecules on Ru, Rh and Ir, derived from measurements, the mean absolute error was 0.33 eV (29% of the mean size) in rev-vdW-DF2, 0.49 (43%) in r²SCAN+rVV10, 0.33 (29%) in optB88-vdW and 0.29 (25%) in RPBE. In rev-vdW-DF2, all of them were too strong. RPBE's error is mostly that of NH₃ and two alkanes, which it binds too weakly or not at all. In rev-vdW-DF2, 7 differences between them of over 0.2 eV (0.61 on average) were 25% off, and 100% had the right sign. So rev-vdW-DF2 missed our pass mark (0.2 eV and 25%, with differences under 50% off and 85% right in sign). Trends between faces are barely tested. No measured case had a halogen, a precursor or a large ligand, or was on Mo or a compound.", "In all 26 whole reactions that were checked against tabulated enthalpies (of metal halides, carbonyls and RuO₄), all four methods put the way from the gaseous precursor to the film too far uphill, by a mean 1.6 to 1.9 eV a molecule (47% to 57% of the mean size). Their spread doesn't show this error, and how it's shared among the steps is unknown.", "A random 75 early fragments were searched again, about three times as hard and from another seed. In rev-vdW-DF2 that found a state over 0.1 eV lower (3% of a mean formation energy) in 6 of them, by at most 0.8 eV. The larger ones among them had had about 50 to 65 starts on PET-MAD, where later ones have 112."], "formation_energy_eV": {"reaction": "Ta(solid) + 3 CH4(g) + 3 H2O(g) → Ta(CH3O)3* + 4.5 H2(g)", "rev-vdW-DF2": -0.31, "r²SCAN+rVV10": -0.23, "optB88-vdW": -0.71, "RPBE": 1.64, "range": "2.35 eV, 325% of their mean size (0.48 eV without RPBE)", "signs": "differ, but only by RPBE's"}, "in_rev-vdW-DF2": {"bonded": "Ta to 4 Al and 1 Ta; O to 1 Al (×3)", "bonds_to_the_slab_Å": {"Ta1–Ta(s)": [2.59], "Ta1–Al(s)": [2.78, 2.87, 2.9, 2.91], "O6–Al(s)": [1.94], "O11–Al(s)": [1.93], "O16–Al(s)": [1.92]}, "own_bonds_Å": {"Ta1–O6": 2.04, "C2–O6": 1.44, "Ta1–O11": 2.08, "C7–O11": 1.44, "Ta1–O16": 2.14, "C12–O16": 1.43}, "bader_charge_e": -1.43, "bader_charges_e": {"Ta1": 0.95, "C2": 0.46, "O6": -1.31, "C7": 0.46, "O11": -1.31, "C12": 0.47, "O16": -1.31}, "work_function_eV": {"clean": 4.01, "with_it": 3.11}, "d_band_centre_of_the_bonded_atoms_when_clean_eV": 0.47, "largest_move_of_a_slab_atom_Å": 0.27, "poses_and_their_eV_above_it_on_the_structures_mesh": [["Ta to 4 Al and 1 Ta; O to 1 Al (×3)", 0.0], ["Ta to 4 Al and 1 Ta; O to 1 Al (×3)", 0.05], ["Ta to 4 Al and 1 Ta; O to 1 Al (×2)", 0.09]], "structure_Å": "Ta1 0.00 0.00 1.32; C2 1.55 2.11 3.03; H3 1.75 1.39 3.84; H4 0.64 2.68 3.25; H5 2.40 2.80 2.94; O6 1.40 1.40 1.79; C7 -1.50 -2.13 3.04; H8 -2.38 -2.79 3.03; H9 -0.58 -2.74 3.08; H10 -1.54 -1.47 3.92; O11 -1.51 -1.33 1.84; C12 -2.38 1.49 2.95; H13 -1.92 1.34 3.94; H14 -3.10 0.68 2.75; H15 -2.93 2.45 2.96; O16 -1.37 1.52 1.95; Ta(s) -0.10 0.08 -1.26; Al(s) -1.52 2.19 0.15; Al(s) 1.33 -2.19 0.24; Al(s) 1.36 2.21 0.03; Al(s) -1.48 -2.12 0.08"}, "run_times": ["a search for a fragment's poses with the learned potential PET-MAD (100 atoms): 868 s on 16 vCPUs (AMD EPYC).", "relaxations with a learned potential, and not DFT (100 atoms): 21 s on one shared H100.", "rev-vdW-DF2 relaxation of a slab, 6 runs (84 to 100 atoms): 35 to 393 s each on 16 vCPUs (AMD EPYC, Intel Xeon).", "rev-vdW-DF2 single point on a slab, with a search for lower electronic states, 3 runs (84 to 100 atoms): 18 to 338 s each on 16 vCPUs (AMD EPYC, Intel Xeon).", "r²SCAN+rVV10 single point on a slab, with a search for lower electronic states, 2 runs (84 to 100 atoms): 126 to 164 s each on 16 vCPUs (AMD EPYC).", "optB88-vdW single point on a slab, with a search for lower electronic states, 2 runs (84 to 100 atoms): 29 to 58 s each on 16 vCPUs (AMD EPYC).", "RPBE single point on a slab, with a search for lower electronic states, 2 runs (84 to 100 atoms): 28 to 401 s each on 16 vCPUs (AMD EPYC, Intel Xeon).", "rev-vdW-DF2 force constants of an adsorbate by finite differences in the DFT code, 3 runs (100 atoms): 750 to 3,151 s each on 16 vCPUs (Intel Xeon)."]}